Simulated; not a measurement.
{"formula": "HfVTe4", "space_group": "P2/m", "property": "magnetocrystalline anisotropy and orbital moments", "method": {"name": "r²SCAN with spin–orbit coupling, in the projected form, by second variation, summed by tetrahedra", "program": "dft", "known_error": "On 20 ferromagnetic metals in our tests, given their measured structures and orders, it had the measured easy direction for 16 and the anisotropy constant within a factor of two for 10, but another order can reverse its sign. r²SCAN has no unique form for spins that can tilt. On 60 random magnets with small cells, in the DFT code but with smearing, older PAW data and coarser k-meshes, the spin–orbit part in its multicollinear form, which we trust less, differed from the projected form's by a median of 21%, and had the other sign for 6. In the projected form, second variation came within 10% of self-consistent runs for 56 of the 58 of those that had both."}, "notes": ["These values belong to the calculated collinear order, which may well not be the real one, and another order would have others.", "The anisotropy is for 0 K, and includes the dipolar energy. We haven't tested the orbital moments against measurements.", "An element's sites are numbered as they come in the structure.", "The remaining notes are on the crystal's structure and ground state.", "r²SCAN+rVV10 can give a metal moments that are too large, or that the real one lacks, and can choose the wrong order."], "caution": "Some of these results are doubtful; see the notes after them.", "structure": {"cell": {"a": 6.611, "b": 3.795, "c": 7.282, "beta": 107.13}, "sites": [["Hf", "1a", 0, 0, 0], ["V", "1e", 0.5, 0.5, 0], ["Te", "2m", 0.2649, 0, 0.7538], ["Te", "2n", 0.2574, 0.5, 0.2559]], "relaxed_in": "r²SCAN+rVV10", "starting_structure": "a calculated one from the Alexandria database"}, "values": {"anisotropy_constant_MJ_per_m3": 0.03, "anisotropy_energy_meV_per_magnetic_atom": 0.033, "easy_axis": "[1 0 0.18]", "hard_axis": "[0.11 0 1]", "direction_is_clear_of_the_k_point_error": false, "spin_magnetisation_T": 0.09, "orbital_moments_μB": {"spins along [1 0 0.18]": {"Hf": -0.01, "V": -0.019, "Te1": 0.016, "Te2": 0.005}, "spins along b": {"Hf": 0.006, "V": 0.002, "Te1": 0.018, "Te2": 0.007}}}, "ground_state": {"method": "r²SCAN+rVV10", "program": "dft", "energy_above_hull_meV_per_atom": 79, "magnetic_order": "ferromagnetic", "kind_of_order_is_decided_in_this_method": false}, "notes_on_the_results": {"notes": ["Spin–orbit coupling is added to the collinear state by second variation. In r²SCAN the spin moments within atomic spheres are V 1.72, Te1 −0.12, Te2 −0.06 μB.", "The easiest direction comes out as [1 0 0.18]. Spins along b cost 0.033 meV per magnetic atom more, and along [0.11 0 1], the hardest, 0.419. The barrier between the first two is K = 0.030 MJ/m³, to within about 0.066 from the k-points and how they are summed. K is too near its error, so which direction is easier isn't settled.", "In meV per magnetic atom, the energy along b less that along [1 0 0.18] is made of +0.000 from spin–orbit coupling in second variation with smearing, +0.040 from removing the smearing and −0.007 from the dipolar fields between the atoms (without a sample's shape). Half the change in each element's spin–orbit energy is Hf −0.081, V +0.089, Te −0.066. That splits what two elements cause together equally between them, and would add up to the first part if second order were exact. Here the shares add up to −0.059, which is far from it, so they are at best a rough guide to which element causes the anisotropy.", "Orbital moments are means over a site's atoms, projected on orthogonalised (Löwdin) atomic orbitals, in second variation, and positive where parallel to the atom's spin.", "The anisotropy field 2|K|/M would be 0.80 T and the hardness 2.07, but no field, magnetic hardness or energy product is given as a value, since K's sign isn't settled.", "The elements' parts nearly cancel, so second variation may be far off a self-consistent result.", "The dipolar part is summed over the spin density of the run without spin–orbit coupling. It leaves out each atom's field on itself, taking an atom to be all the points that lie nearest to it. With touching spheres as the atoms, it would be −0.006 meV per magnetic atom, in place of −0.007.", "In its projected form, r²SCAN sees the spin density only along the direction that is being tested, so a tilt of the spins away from that direction has no exchange field.", "The finest k-mesh has 6,750 points. The directions' energies are summed on it by tetrahedra, which have no smearing but converge more slowly with the k-mesh. The density, the spin and orbital moments and the elements' shares have a Gaussian smearing of 0.1 eV. The PAW data and the cutoff, of 429 eV, are the defaults of the DFT code.", "The remaining notes are on the crystal's structure and ground state.", "The magnetic order is undecided, since the lowest states are too close to rank with confidence."]}, "run_times": {"this_property": ["r²SCAN single point (6 atoms, 250 k-points, spin-polarised): 15 s on 8 vCPUs (Intel Xeon).", "NumPy and SciPy, dipolar sum over the spin density: 2 s on 8 vCPUs (Intel Xeon).", "r²SCAN single point with force-theorem magnetic anisotropy, continued from the converged state, 2 runs (6 atoms, 250 k-points, spin-polarised): 1.7 min (2,000-point k-mesh for the non-self-consistent bands) and 5.8 min (6,750-point k-mesh for the non-self-consistent bands) on 8 vCPUs (Intel Xeon).", "Together these used 62 vCPU-minutes."]}}